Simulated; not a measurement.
{"formula": "AgCoS2", "space_group": "R-3m", "property": "refractive index and optical absorption", "method": {"name": "r²SCAN by independent particles, moved to HSE06's gap, without excitons, local fields, phonons or spin–orbit coupling", "program": "dft"}, "notes": ["The onsets share the error of HSE06's gap. In our tests on eight compounds of Cr, Fe, Co or Ni without moments, HSE06's gap was always wider than the measured one, by 0.5 to 2.3 eV, about as much as it lay above plain r²SCAN's.", "Coordinates of k are in the reciprocal axes of the conventional cell.", "The remaining notes are on the crystal's structure and ground state.", "r²SCAN puts Cu's and Ag's filled d levels too high, so such a compound's gap is typically 0.6 to 1.1 eV too narrow, and can close."], "caution": "Some of these results are doubtful; see the notes after them.", "structure": {"cell": {"a": 3.349, "c": 21.201}, "sites": [["Ag", "3a", 0, 0, 0], ["Co", "3b", 0, 0, 0.5], ["S", "6c", 0, 0, 0.1125]], "relaxed_in": "r²SCAN", "starting_structure": "a calculated one from the Open Quantum Materials Database"}, "values": {"refractive_index_at_long_wavelengths": 3.13, "electronic_permittivity": 9.81, "refractive_index_at_589_nm": 3.62, "refractive_index_at_589_nm_by_polarisation": {"across c": 3.63, "along c": 3.61}, "birefringence_at_long_wavelengths": 0.037, "birefringence_at_589_nm": 0.023, "abbe_number": null, "onset_of_direct_absorption_at_1_per_μm_eV": 2.5, "onset_above_band_gap_eV": 1.21, "onset_of_direct_absorption_at_10_per_μm_eV": 2.57, "direct_absorption_at_589_nm_per_μm": 0, "efficiency_of_an_ideal_solar_cell_0.5_μm_thick_by_direct_absorption_percent": 5.4}, "ground_state": {"method": "r²SCAN", "program": "dft", "energy_above_hull_meV_per_atom": 0, "magnetic_order": "none"}, "notes_on_the_results": {"notes": ["The shift to HSE06's gap, of 1.27 eV, is probably set by d or f levels. It would then be false for the other transitions, and this spectrum far from the real one.", "Every transition is moved up by 1.27 eV, which makes the least direct gap 2.50 eV, as in HSE06. The band gap in HSE06 is 1.28 eV, and without phonons nothing is absorbed between the two.", "The transition across r²SCAN's least direct gap, at a point near k = (0.03, 0.27, 0.87), is weak: its Kane energy 2|p|²/m is 0.49 eV, as a mean over polarisations (0.23 across c and 1.0 along c). The first transition at that point whose mean Kane energy is 1 eV or more lies 1.14 eV higher. But absorption is strong just above that gap, so the transition across the least direct gap doesn't describe the edge.", "Up to 9 eV, the mean ε₂, smoothed, has peaks of 16 at 3.8 eV and 14 at 5.4 eV.", "The mean index rises by 0.9131 from 656 to 486 nm, for an Abbe number of 2.9, which doesn't count, since the crystal absorbs at or near those wavelengths.", "Sunlight (AM1.5G) offers 36.3 mA/cm² above the band gap of 1.28 eV, of which a film 500 nm thick on a mirror, with no reflection at its front, absorbs 6.2 by direct transitions. With only the radiative loss of a perfect absorber with that gap, a film's efficiency would be 5.4%. With so indirect a gap a real film also absorbs with a phonon's help, as silicon does, and could be far more efficient. That is as uncertain as the absorption near the edge.", "The shift exceeds the gap that it corrects, so the strength of the absorption near the edge is uncertain.", "Spin–orbit coupling, which is left out, narrows the band gap by 0.05 eV, and may move the onsets by as much.", "If this gap lies between the filled and the empty d levels of Co, HSE06 may overstate it, since in pyrite it sets such levels over 1 eV farther apart than GW does (Zhang and Jiang, 2021, Front. Chem. 9, 747972). The onsets would then be too high, and the index too low."], "on_the_method": {"known_error": "In our test on pyrite, in which so large a shift was set by d levels, this method put the edge of absorption over 1 eV too high."}}, "run_times": {"this_property": ["HSE06 single point with band energies (4 atoms, 256 k-points, bands at 5 k-points): 12 s on 16 vCPUs (AMD EPYC).", "r²SCAN single point with independent-particle optics, 2 runs (4 atoms, 512 k-points): 6 s (1 k-point for the optics, 12 empty bands) and 82 s (20 empty bands) on 4 vCPUs (AMD EPYC).", "Together these used 9.1 vCPU-minutes."]}}